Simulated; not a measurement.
{"material": "amorphous Nb₀.₇Al₀.₃O₂.₂ on 4H-SiC", "family": "amorphous insulators on GaN and silicon carbide", "design": {"channel": "4H-SiC", "host": "Nb", "guest": "Al", "share": 0.3, "nitrogen": 0}, "what": "one cell of amorphous Nb₀.₇Al₀.₃O₂.₂", "formula": "Al9Nb21O66", "method": "Quenched from the melt with the learned potential PET-MAD, which also gave the vibrations, and relaxed with its cell in r²SCAN (our DFT code). The gap with vibrations is from one snapshot, so its difference from the gap at rest is noisy. A gap is at Γ. It passes over one filled level for every 20 anions, and up to as many empty ones that are spread over fewer than ten atoms. The number of empty levels that are passed over is 1 in r²SCAN, 1 in HSE06, and in dielectric-dependent PBE0 1 at rest and 0 in the snapshot. So those four gaps may not all end on the same level. With no empty level passed over in each, and the same filled ones, the gaps would be 3.42, 4.48, 5.46 and 5.11 eV. Our DFT code is version 0.2.0, and VASP is version 6.6.1, in our patched build r10. PET-MAD gives forces in two ways, as the gradient of its energy and by a quicker direct prediction, which needn't agree with it. This cell was quenched with the gradient, and the glasses in the method's own check against measurements with the direct forces. The optical permittivity is from r²SCAN in VASP.", "check_against_measurements": {"summary": "Barriers for holes were compared with 18 photoemission values from three groups, mostly of simple oxides on GaN. A change of insulator within one group's values was 0.63 eV off, against 1.03 eV for predicting no change, but among the metal oxides alone it was hardly better than predicting no change. Barriers for electrons failed the same check (1.6 eV off, no better than no change), and oxynitrides, the interface's own dipole and the other properties are unchecked.", "properties": {"barrier for holes": {"bar": "missed, with an error in a change of 0.63 eV, where 0.5 was allowed and predicting no change gives 1.03", "least_change_taken_as_resolved": "0.65 eV"}}, "failed": {"barrier for electrons": "an error in a change of 1.63 eV, against a bar of 0.50 and 1.60 for predicting no change"}}, "known_limit": "Against 12 measured cases on GaN and SiC, ten of this method's conduction edges were within about 0.8 eV, as often high as low. MgO's was about 3 eV too low, and that of an oxide of Al and Ti 1.5 eV too high. So a change in the barrier for electrons between insulators was no better than predicting none.", "caveats": ["By our own rule, a cell is partly crystallised if its cations' strongest Bragg peak is over half a perfect crystal's. Glassy ones have 0.15 to 0.4 of it, and some lie between.", "The hybrid's gaps of these glasses can miss those of real films by about 2 eV either way. Silica's is 9.9 eV against a measured 8.9 (Afanas'ev and Stesmans, 2000), and MgO's barriers on GaN are 2.3 eV for holes and 0.1 for electrons, against a measured 1.2 and 2.8 (Supardan and colleagues, 2019)."], "quench_ps": 13.8, "partly_crystallised": false, "density_g_cm3": 3.664, "optical_permittivity_zz": 3.657, "gap_ev": {"r2scan": 3.513, "hse06": 4.567, "dielectric_dependent_pbe0": 5.548, "dielectric_dependent_pbe0_with_vibrations": 5.112}, "cations": {"Al": {"anions_around": 4.222, "median_bond_angstrom": 1.765}, "Nb": {"anions_around": 5.286, "median_bond_angstrom": 1.948}}, "largest_force_left_ev_angstrom": 0.031, "structure_from_learned_potential": {"lattice_angstrom": [[11.39, 0.0, 0.0], [0.0, 11.39, 0.0], [0.0, 0.0, 11.39]], "sites_fractional": [["O", 0.385, 0.4686, 0.8339], ["O", 0.6593, 0.208, 0.2179], ["Al", 0.3633, 0.2426, 0.4576], ["Al", 0.1955, 0.489, 0.1664], ["O", 0.1336, 0.348, 0.1966], ["O", 0.0635, 0.9872, 0.8931], ["O", 0.9073, 0.6556, 0.179], ["O", 0.2491, 0.8797, 0.0823], ["Nb", 0.9096, 0.5457, 0.7034], ["Al", 0.2816, 0.8149, 0.7243], ["O", 0.6914, 0.05, 0.6842], ["Nb", 0.068, 0.9523, 0.3583], ["O", 0.5497, 0.6328, 0.8128], ["Al", 0.4001, 0.6251, 0.8687], ["O", 0.0376, 0.8755, 0.2054], ["O", 0.6983, 0.2748, 0.4432], ["Nb", 0.9142, 0.3196, 0.8902], ["O", 0.642, 0.7785, 0.3714], ["O", 0.2257, 0.2657, 0.4085], ["O", 0.5373, 0.641, 0.5432], ["Nb", 0.1989, 0.5727, 0.5806], ["O", 0.3413, 0.2836, 0.1262], ["O", 0.3402, 0.5088, 0.2231], ["Nb", 0.6468, 0.5064, 0.8039], ["Nb", 0.9871, 0.8466, 0.8127], ["O", 0.9691, 0.3105, 0.3802], ["Al", 0.4171, 0.3695, 0.2282], ["O", 0.9128, 0.9271, 0.6968], ["O", 0.1649, 0.7937, 0.3648], ["O", 0.927, 0.0363, 0.073], ["O", 0.3518, 0.9324, 0.6539], ["O", 0.1966, 0.4561, 0.0159], ["Al", 0.1031, 0.2566, 0.3219], ["Nb", 0.6787, 0.6849, 0.5148], ["Nb", 0.5849, 0.8483, 0.2365], ["O", 0.8334, 0.8632, 0.9185], ["O", 0.4837, 0.1756, 0.8003], ["Nb", 0.2071, 0.2607, 0.0368], ["O", 0.6661, 0.0467, 0.9623], ["O", 0.7243, 0.8304, 0.5809], ["Nb", 0.2833, 0.6965, 0.3215], ["Nb", 0.0837, 0.9656, 0.0488], ["Nb", 0.1974, 0.4627, 0.8491], ["Nb", 0.3575, 0.9603, 0.4964], ["O", 0.3813, 0.2855, 0.6044], ["O", 0.7715, 0.4361, 0.1875], ["O", 0.6325, 0.651, 0.1699], ["O", 0.3723, 0.7866, 0.845], ["O", 0.7922, 0.2876, 0.0031], ["O", 0.8841, 0.1406, 0.5515], ["O", 0.4117, 0.6498, 0.0193], ["O", 0.2061, 0.9964, 0.462], ["O", 0.1843, 0.103, 0.0699], ["O", 0.4444, 0.1024, 0.4621], ["Nb", 0.6558, 0.3315, 0.085], ["Al", 0.0361, 0.7301, 0.1422], ["O", 0.2902, 0.6926, 0.6311], ["O", 0.2248, 0.4421, 0.6683], ["Nb", 0.4187, 0.3132, 0.7561], ["O", 0.5372, 0.9957, 0.276], ["O", 0.7657, 0.5812, 0.4008], ["O", 0.1327, 0.8295, 0.7443], ["O", 0.6342, 0.4554, 0.9565], ["O", 0.0326, 0.4482, 0.8076], ["O", 0.8882, 0.4037, 0.6034], ["O", 0.23, 0.617, 0.8443], ["O", 0.53, 0.8472, 0.073], ["O", 0.8206, 0.4655, 0.8313], ["O", 0.378, 0.8202, 0.4209], ["O", 0.0695, 0.104, 0.2986], ["O", 0.43, 0.72, 0.2383], ["O", 0.5451, 0.2383, 0.0163], ["O", 0.1561, 0.6386, 0.1941], ["O", 0.0467, 0.2785, 0.9802], ["O", 0.5707, 0.3876, 0.7232], ["Nb", 0.7874, 0.9891, 0.587], ["Nb", 0.6057, 0.154, 0.3616], ["O", 0.7508, 0.5895, 0.6614], ["O", 0.8965, 0.2096, 0.7905], ["O", 0.4139, 0.0103, 0.9538], ["Nb", 0.7852, 0.9629, 0.0301], ["O", 0.7354, 0.8861, 0.1695], ["Nb", 0.8576, 0.2856, 0.4941], ["Nb", 0.7699, 0.5862, 0.2355], ["O", 0.0381, 0.5934, 0.5933], ["Al", 0.5298, 0.1098, 0.9315], ["O", 0.9434, 0.9306, 0.4452], ["O", 0.536, 0.4417, 0.1607], ["O", 0.9387, 0.6847, 0.7868], ["O", 0.4657, 0.2901, 0.3506], ["Al", 0.4806, 0.5941, 0.1452], ["O", 0.6989, 0.0449, 0.4351], ["O", 0.2675, 0.2882, 0.8732], ["O", 0.0448, 0.7962, 0.001], ["Nb", 0.3866, 0.8577, 0.9998], ["O", 0.2564, 0.5686, 0.4243]]}, "structure_after_r2scan": {"lattice_angstrom": [[11.306, 0.126, 0.043], [0.126, 10.883, 0.301], [0.043, 0.301, 11.982]], "sites_fractional": [["O", 0.3995, 0.458, 0.8497], ["O", 0.6252, 0.212, 0.2079], ["Al", 0.3742, 0.2649, 0.4593], ["Al", 0.183, 0.4949, 0.1727], ["O", 0.1325, 0.3493, 0.2151], ["O", 0.0672, 0.9646, 0.8879], ["O", 0.8855, 0.6539, 0.2249], ["O", 0.2317, 0.8641, 0.0538], ["Nb", 0.9327, 0.5377, 0.715], ["Al", 0.2948, 0.8156, 0.6994], ["O", 0.6809, 0.0556, 0.6408], ["Nb", 0.0761, 0.9597, 0.3593], ["O", 0.5468, 0.6477, 0.8079], ["Al", 0.398, 0.6283, 0.8664], ["O", 0.0253, 0.8931, 0.2196], ["O", 0.6938, 0.3004, 0.4236], ["Nb", 0.9169, 0.3129, 0.9119], ["O", 0.6654, 0.7242, 0.3512], ["O", 0.2266, 0.2803, 0.4364], ["O", 0.5546, 0.6433, 0.5556], ["Nb", 0.2315, 0.5307, 0.5941], ["O", 0.3358, 0.2534, 0.1547], ["O", 0.3295, 0.5119, 0.2219], ["Nb", 0.6608, 0.5284, 0.8045], ["Nb", 0.9953, 0.8677, 0.7751], ["O", 0.9796, 0.359, 0.3932], ["Al", 0.4083, 0.3664, 0.2209], ["O", 0.9128, 0.9589, 0.6738], ["O", 0.1599, 0.7874, 0.3671], ["O", 0.9067, 0.0331, 0.0425], ["O", 0.3775, 0.9155, 0.6111], ["O", 0.1957, 0.4597, 0.0336], ["Al", 0.1074, 0.2763, 0.3485], ["Nb", 0.6975, 0.671, 0.516], ["Nb", 0.58, 0.825, 0.2248], ["O", 0.8426, 0.8606, 0.8904], ["O", 0.469, 0.1889, 0.782], ["Nb", 0.1951, 0.2453, 0.074], ["O", 0.6533, 0.0373, 0.9308], ["O", 0.7412, 0.8323, 0.5421], ["Nb", 0.2821, 0.6819, 0.3345], ["Nb", 0.0637, 0.9449, 0.0425], ["Nb", 0.206, 0.4444, 0.8766], ["Nb", 0.392, 0.9456, 0.459], ["O", 0.4163, 0.345, 0.5765], ["O", 0.7412, 0.4365, 0.1944], ["O", 0.6145, 0.6481, 0.1696], ["O", 0.3629, 0.7964, 0.8322], ["O", 0.7855, 0.2808, 0.0112], ["O", 0.8701, 0.1736, 0.5259], ["O", 0.4141, 0.6638, 0.0087], ["O", 0.2445, 0.9924, 0.4181], ["O", 0.1539, 0.0823, 0.0987], ["O", 0.46, 0.12, 0.4555], ["Nb", 0.642, 0.3346, 0.0725], ["Al", 0.0134, 0.7338, 0.1894], ["O", 0.3039, 0.6635, 0.6453], ["O", 0.2549, 0.4015, 0.7082], ["Nb", 0.4367, 0.3438, 0.7305], ["O", 0.512, 0.9339, 0.3237], ["O", 0.7733, 0.5295, 0.4263], ["O", 0.1435, 0.8524, 0.7076], ["O", 0.6436, 0.4717, 0.9522], ["O", 0.0455, 0.4369, 0.8199], ["O", 0.8902, 0.4104, 0.616], ["O", 0.2355, 0.6067, 0.8533], ["O", 0.5002, 0.8699, 0.0878], ["O", 0.835, 0.4701, 0.8395], ["O", 0.3723, 0.775, 0.4306], ["O", 0.0653, 0.1264, 0.3251], ["O", 0.4157, 0.7192, 0.2334], ["O", 0.5411, 0.2417, 0.9954], ["O", 0.136, 0.6355, 0.2186], ["O", 0.0344, 0.2902, 0.0178], ["O", 0.5949, 0.4048, 0.7252], ["Nb", 0.7895, 0.0041, 0.5539], ["Nb", 0.6064, 0.1818, 0.3606], ["O", 0.7673, 0.6011, 0.6715], ["O", 0.9188, 0.1959, 0.822], ["O", 0.3996, 0.0196, 0.9372], ["Nb", 0.7753, 0.9489, 0.9993], ["O", 0.7191, 0.8802, 0.1433], ["Nb", 0.852, 0.3349, 0.4842], ["Nb", 0.7479, 0.5784, 0.2658], ["O", 0.0735, 0.5593, 0.6093], ["Al", 0.5176, 0.1181, 0.9115], ["O", 0.9604, 0.9347, 0.4553], ["O", 0.5115, 0.4411, 0.1331], ["O", 0.9613, 0.6951, 0.762], ["O", 0.4652, 0.3206, 0.349], ["Al", 0.4632, 0.5994, 0.1388], ["O", 0.7084, 0.0549, 0.4069], ["O", 0.2551, 0.2715, 0.9269], ["O", 0.0108, 0.7822, 0.0472], ["Nb", 0.3742, 0.8594, 0.9848], ["O", 0.2674, 0.5444, 0.4399]]}, "run_times": ["r²SCAN and HSE06 on the channel's crystal in our DFT code (8 atoms): 8 s on 16 vCPUs (Intel Xeon).", "melt and quench of the insulator on the channel with PET-MAD, 10 runs (276 atoms): 1,043 to 2,283 s each on 16 vCPUs (AMD EPYC).", "r²SCAN relaxation of the stack in our DFT code, 10 runs (372 atoms): 255 to 457 s each on 16 vCPUs (AMD EPYC, Intel Xeon).", "melt, quench and vibrations of the glass with PET-MAD, on its energy's gradient, 6 runs (96 atoms): 3,819 to 3,945 s each on 4 vCPUs (AMD EPYC).", "r²SCAN relaxation of the glass in our DFT code, 6 runs (96 atoms): 129 to 460 s each on 16 vCPUs (AMD EPYC, Intel Xeon).", "levels of the glass in our DFT code, once with HSE06 and twice with dielectric-dependent PBE0, 6 runs (96 atoms): 182 to 456 s each on 16 vCPUs (AMD EPYC, Intel Xeon)."]}